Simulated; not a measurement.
{"material": "amorphous Hf₀.₇Ta₀.₃O₂.₁₅ on monolayer MoSe₂", "family": "amorphous insulators on monolayer channels", "design": {"channel": "MoSe2", "host": "Hf", "guest": "Ta", "share": 0.3, "nitrogen": 0}, "what": "one periodic stack of amorphous Hf₀.₇Ta₀.₃O₂.₁₅ and monolayer MoSe₂, with two interfaces", "formula": "Hf28Mo12Ta12H8O90Se24", "method": "A stack is periodic, with one perfect trigonal prismatic sheet of 12 formula units between the two faces of a film of the insulator. The film was melted and quenched alone by the learned potential PET-MAD, with every mass set to 25 u, and four hydrogens on each face, which extra anions balance (two H₂O in an oxide). Restraints kept it within 21 Å, the anions apart, and each hydrogen on an anion near its face. That potential, with D3's dispersion, laid the sheet on the film and set the stack's height. Then r²SCAN+rVV10 relaxed its atoms for up to about eight steps at Γ, and r²SCAN at one other k-point lined up the sheet and the film's middle by the potentials at their atoms. The insulator's edges are medians over 6 cells of the glass alone, which PET-MAD quenched and r²SCAN relaxed. They are from PBE0 with 1/ε∞ of exact exchange, in one snapshot of PET-MAD's zero-point and 300 K vibrations. The sheet is cut from the 2H crystal, as r²SCAN+rVV10 relaxes that. Its edges are the free sheet's in HSE06, each moved as spin–orbit coupling moves r²SCAN's. The code is our DFT code, but for the crystal, the spin–orbit shifts and the glass's ε∞, which are VASP's.", "check_against_measurements": {"summary": "This method failed its check, against 20 barriers for holes by photoemission on MoS₂ and WS₂ of one or more layers. A change of insulator was 1.31 eV off (root mean square), where 0.5 was allowed and predicting no change gives 1.28. The values were 1.0 eV off, and the worst, one each of TiO₂ and ZnO, 2.5 eV. Three changes of channel on silica were 0.95 eV off, against 0.57. Six conduction edges by internal photoemission were from 0.4 eV too low to 1.4 eV too high. These figures are from before hydrogen was tethered to the anions in the melt. The channel's gap, which the barrier for electrons subtracts, is unchecked, as are the density, the permittivity and the bonds.", "properties": {}}, "caveats": ["The barriers rest on the dipoles of the film's faces, which the potential and the assumed amount of hydrogen set, and the standard errors leave that out. The potential feels no long-range field, and nothing keeps a film unpolarised. So a stack's barriers are for the film's middle, between faces whose own can differ by 2 eV. An insulator that is grown on a sheet may meet it quite differently, and its screening of the sheet's gap isn't included.", "A stack has a gap if r²SCAN gives it over 0.3 eV at its one k-point. The others are averaged in, and the mean is unsound if they are the majority.", "By our own rule, a cell is partly crystallised if its cations' strongest Bragg peak is over half a perfect crystal's. Glassy ones have 0.15 to 0.4 of it, and some lie between.", "The hybrid's gaps of these glasses can miss those of real films by about 2 eV either way. Silica's is 9.9 eV against a measured 8.9 (Afanas'ev and Stesmans, 2000).", "The quick quench leaves defects in some films, such as molecules of water, or silicon with under four anions."], "this_stack": {"electron_barrier_ev": 1.805, "hole_barrier_ev": 2.155, "r2scan_gap_at_one_k_point_ev": 2.0}, "mean_of_all_stacks": {"electron_barrier_ev": 1.272, "hole_barrier_ev": 2.693, "percent_with_a_gap": 100.0}, "partly_crystallised": false, "strongest_bragg_peak_of_the_cations": 0.258, "closest_pair_across_without_hydrogen": {"atoms": "Se–O", "angstrom": 3.01}, "hydrogens_on_no_anion": 0, "oxygens_with_two_or_more_hydrogens": 2, "quench_ps": 13.8, "structure_from_learned_potential": {"lattice_angstrom": [[11.46, 0.0, 0.0], [-5.73, 9.924, 0.0], [0.0, 0.0, 26.16]], "sites_fractional": [["Mo", 0.1535, 0.6435, 0.056], ["Se", 0.8202, 0.309, 0.9927], ["Se", 0.8194, 0.3099, 0.1198], ["Mo", 0.3209, 0.9778, 0.0561], ["Se", 0.9848, 0.6435, 0.9933], ["Se", 0.9846, 0.6411, 0.118], ["Mo", 0.1537, 0.1453, 0.0563], ["Se", 0.8194, 0.8104, 0.9931], ["Se", 0.8203, 0.8104, 0.1198], ["Mo", 0.3216, 0.4779, 0.0569], ["Se", 0.9866, 0.1439, 0.9933], ["Se", 0.9868, 0.1443, 0.1198], ["Mo", 0.4878, 0.8105, 0.0567], ["Se", 0.1544, 0.4753, 0.9939], ["Se", 0.1535, 0.4781, 0.1199], ["Mo", 0.4868, 0.3102, 0.0562], ["Se", 0.1534, 0.9778, 0.993], ["Se", 0.1538, 0.9782, 0.1187], ["Mo", 0.6533, 0.6437, 0.0566], ["Se", 0.3207, 0.3115, 0.9931], ["Se", 0.3204, 0.3106, 0.1197], ["Mo", 0.8203, 0.9773, 0.0567], ["Se", 0.4878, 0.6442, 0.9932], ["Se", 0.4877, 0.6447, 0.1202], ["Mo", 0.6539, 0.1435, 0.0564], ["Se", 0.3222, 0.812, 0.9933], ["Se", 0.3197, 0.8105, 0.1194], ["Mo", 0.8183, 0.4747, 0.0557], ["Se", 0.4877, 0.1442, 0.9929], ["Se", 0.4869, 0.1435, 0.1196], ["Mo", 0.9858, 0.8103, 0.0562], ["Se", 0.6525, 0.477, 0.9928], ["Se", 0.6532, 0.4763, 0.1195], ["Mo", 0.9864, 0.3102, 0.0566], ["Se", 0.6542, 0.977, 0.9933], ["Se", 0.6537, 0.9774, 0.1199], ["O", 0.2983, 0.4889, 0.7936], ["Hf", 0.6718, 0.0047, 0.7983], ["O", 0.028, 0.7589, 0.7192], ["O", 0.9936, 0.5081, 0.701], ["Hf", 0.1953, 0.9457, 0.4697], ["O", 0.7741, 0.4351, 0.5237], ["Ta", 0.574, 0.8911, 0.5743], ["O", 0.1175, 0.9444, 0.393], ["O", 0.0887, 0.7806, 0.2184], ["O", 0.1581, 0.6251, 0.4049], ["O", 0.5306, 0.6431, 0.3976], ["O", 0.8031, 0.6893, 0.5464], ["O", 0.3961, 0.418, 0.4613], ["O", 0.2046, 0.1252, 0.4702], ["Hf", 0.044, 0.2742, 0.4935], ["Hf", 0.1865, 0.6317, 0.4843], ["Hf", 0.6895, 0.8622, 0.3792], ["O", 0.7855, 0.5331, 0.7625], ["Ta", 0.2014, 0.5569, 0.8461], ["O", 0.474, 0.7464, 0.6301], ["O", 0.7535, 0.9374, 0.5671], ["O", 0.2934, 0.1276, 0.8535], ["O", 0.5845, 0.2606, 0.7484], ["O", 0.7611, 0.4244, 0.3501], ["O", 0.8687, 0.0812, 0.7492], ["Hf", 0.5536, 0.6774, 0.6851], ["Hf", 0.4416, 0.1275, 0.7973], ["O", 0.3264, 0.8408, 0.3476], ["O", 0.3527, 0.4837, 0.6989], ["O", 0.9177, 0.3282, 0.3677], ["Hf", 0.9859, 0.524, 0.3637], ["O", 0.5248, 0.4454, 0.5478], ["Ta", 0.7529, 0.2675, 0.5473], ["O", 0.2451, 0.6133, 0.5553], ["O", 0.2891, 0.9995, 0.7576], ["O", 0.3464, 0.6195, 0.4563], ["Ta", 0.7781, 0.0461, 0.6805], ["O", 0.046, 0.442, 0.4867], ["O", 0.9594, 0.1576, 0.6455], ["Ta", 0.5323, 0.9538, 0.2938], ["Hf", 0.9924, 0.3539, 0.6581], ["O", 0.3734, 0.86, 0.2498], ["O", 0.9432, 0.8753, 0.2575], ["O", 0.1211, 0.9555, 0.6439], ["O", 0.3901, 0.6488, 0.8661], ["Hf", 0.3372, 0.3986, 0.3863], ["Ta", 0.2769, 0.7002, 0.6161], ["O", 0.5787, 0.3156, 0.841], ["Hf", 0.5008, 0.0103, 0.4583], ["O", 0.0015, 0.6922, 0.3243], ["Hf", 0.4003, 0.067, 0.5804], ["O", 0.5143, 0.1124, 0.3234], ["O", 0.9918, 0.9664, 0.5704], ["O", 0.1852, 0.5212, 0.6507], ["O", 0.393, 0.8838, 0.5873], ["O", 0.1413, 0.6305, 0.8967], ["O", 0.4345, 0.1581, 0.5107], ["Ta", 0.2621, 0.3255, 0.7383], ["O", 0.6292, 0.0324, 0.7266], ["O", 0.174, 0.6343, 0.7903], ["O", 0.7139, 0.816, 0.4559], ["O", 0.0862, 0.3501, 0.735], ["O", 0.8338, 0.1395, 0.8376], ["O", 0.6541, 0.1854, 0.4332], ["O", 0.9084, 0.9779, 0.366], ["O", 0.5667, 0.5311, 0.8388], ["O", 0.7102, 0.4184, 0.6658], ["O", 0.4042, 0.3105, 0.7685], ["O", 0.5048, 0.4051, 0.3612], ["Ta", 0.8923, 0.5902, 0.6993], ["Hf", 0.5301, 0.6255, 0.4741], ["O", 0.7208, 0.8622, 0.6837], ["O", 0.5344, 0.7965, 0.3248], ["O", 0.4166, 0.0666, 0.6609], ["Hf", 0.2005, 0.7769, 0.2876], ["O", 0.1607, 0.2651, 0.5501], ["Ta", 0.8649, 0.6183, 0.488], ["Ta", 0.5021, 0.6455, 0.8112], ["Hf", 0.6822, 0.5031, 0.5967], ["O", 0.2495, 0.1988, 0.3594], ["Hf", 0.3682, 0.699, 0.3828], ["O", 0.5844, 0.5847, 0.749], ["Hf", 0.3575, 0.2824, 0.5204], ["O", 0.0314, 0.6661, 0.5235], ["O", 0.9037, 0.5895, 0.4216], ["O", 0.4518, 0.7112, 0.7485], ["O", 0.2071, 0.9409, 0.5476], ["Hf", 0.0759, 0.1015, 0.4081], ["Ta", 0.6036, 0.4422, 0.7816], ["O", 0.8806, 0.6487, 0.6309], ["O", 0.5328, 0.8791, 0.4206], ["O", 0.1338, 0.1965, 0.7993], ["O", 0.6992, 0.0394, 0.3493], ["Hf", 0.1231, 0.1246, 0.6143], ["O", 0.6048, 0.243, 0.5955], ["Ta", 0.9898, 0.2259, 0.7955], ["O", 0.5252, 0.0295, 0.8246], ["O", 0.977, 0.8293, 0.4798], ["O", 0.6604, 0.0538, 0.6297], ["Hf", 0.6204, 0.2069, 0.6762], ["O", 0.6834, 0.5674, 0.456], ["O", 0.3682, 0.0484, 0.42], ["Hf", 0.2483, 0.5878, 0.7277], ["O", 0.652, 0.0248, 0.2454], ["Hf", 0.0267, 0.8069, 0.5825], ["O", 0.1374, 0.2962, 0.4235], ["O", 0.1956, 0.2036, 0.6866], ["O", 0.5228, 0.7546, 0.5278], ["O", 0.9478, 0.0703, 0.4688], ["O", 0.3155, 0.1891, 0.5921], ["O", 0.7707, 0.7247, 0.3497], ["O", 0.0562, 0.3778, 0.8425], ["O", 0.1449, 0.7509, 0.6223], ["O", 0.64, 0.8239, 0.8199], ["Hf", 0.9722, 0.8497, 0.3317], ["Hf", 0.3238, 0.0684, 0.3497], ["Hf", 0.6878, 0.5372, 0.3792], ["O", 0.2972, 0.52, 0.3471], ["O", 0.8145, 0.2465, 0.6923], ["O", 0.6069, 0.5849, 0.6385], ["Hf", 0.2208, 0.8985, 0.6936], ["O", 0.8468, 0.1997, 0.5143], ["O", 0.288, 0.7618, 0.6949], ["Hf", 0.8539, 0.9037, 0.5108], ["O", 0.3033, 0.8465, 0.476], ["O", 0.1847, 0.9465, 0.2999], ["O", 0.5844, 0.0474, 0.5322], ["O", 0.1233, 0.569, 0.2997], ["O", 0.8866, 0.3494, 0.5963], ["Hf", 0.7195, 0.2227, 0.3638], ["H", 0.1484, 0.845, 0.1934], ["H", 0.0252, 0.8143, 0.2287], ["H", 0.8571, 0.8591, 0.2454], ["H", 0.1819, 0.5304, 0.3065], ["H", 0.2303, 0.15, 0.8358], ["H", 0.1654, 0.6677, 0.9306], ["H", 0.557, 0.3425, 0.8729], ["H", 0.2384, 0.0475, 0.8734]]}, "structure_after_r2scan": {"lattice_angstrom": [[11.46, 0.0, 0.0], [-5.73, 9.924, 0.0], [0.0, 0.0, 26.16]], "sites_fractional": [["Mo", 0.1541, 0.6252, 0.0524], ["Se", 0.8207, 0.2908, 0.9886], ["Se", 0.8209, 0.2911, 0.1161], ["Mo", 0.3224, 0.9602, 0.0527], ["Se", 0.9853, 0.6245, 0.9896], ["Se", 0.9857, 0.6222, 0.1153], ["Mo", 0.1545, 0.1269, 0.0523], ["Se", 0.8209, 0.7918, 0.9892], ["Se", 0.8212, 0.7921, 0.1164], ["Mo", 0.3219, 0.4594, 0.0528], ["Se", 0.9874, 0.1256, 0.9888], ["Se", 0.9878, 0.1261, 0.1161], ["Mo", 0.4895, 0.7924, 0.053], ["Se", 0.1555, 0.4588, 0.989], ["Se", 0.1543, 0.459, 0.1161], ["Mo", 0.4874, 0.2917, 0.0525], ["Se", 0.1547, 0.9592, 0.9891], ["Se", 0.1552, 0.9606, 0.1153], ["Mo", 0.6546, 0.6251, 0.0528], ["Se", 0.3214, 0.2932, 0.9889], ["Se", 0.3212, 0.2924, 0.1162], ["Mo", 0.8213, 0.9589, 0.0526], ["Se", 0.4889, 0.6258, 0.9893], ["Se", 0.4885, 0.6256, 0.1166], ["Mo", 0.6546, 0.1246, 0.0526], ["Se", 0.324, 0.7945, 0.9903], ["Se", 0.3213, 0.7922, 0.1162], ["Mo", 0.8194, 0.4566, 0.0522], ["Se", 0.4885, 0.1258, 0.9889], ["Se", 0.4888, 0.1258, 0.1164], ["Mo", 0.9871, 0.7915, 0.0527], ["Se", 0.6535, 0.4583, 0.9888], ["Se", 0.6541, 0.4577, 0.1162], ["Mo", 0.9878, 0.292, 0.0524], ["Se", 0.6551, 0.9583, 0.9889], ["Se", 0.6552, 0.9589, 0.1167], ["O", 0.299, 0.4925, 0.795], ["Hf", 0.6719, 0.0103, 0.7998], ["O", 0.0305, 0.7622, 0.7207], ["O", 0.9931, 0.5098, 0.7024], ["Hf", 0.1924, 0.9461, 0.4703], ["O", 0.7748, 0.4405, 0.5245], ["Ta", 0.5755, 0.8963, 0.576], ["O", 0.1158, 0.945, 0.394], ["O", 0.0753, 0.7758, 0.2187], ["O", 0.1552, 0.6354, 0.4064], ["O", 0.5311, 0.6598, 0.3976], ["O", 0.8032, 0.6934, 0.5485], ["O", 0.3988, 0.4269, 0.4634], ["O", 0.2072, 0.1275, 0.472], ["Hf", 0.0448, 0.2786, 0.4947], ["Hf", 0.1848, 0.6364, 0.4855], ["Hf", 0.6874, 0.8686, 0.3793], ["O", 0.785, 0.5381, 0.7633], ["Ta", 0.2004, 0.5585, 0.8466], ["O", 0.473, 0.7485, 0.6311], ["O", 0.7552, 0.9417, 0.5697], ["O", 0.2936, 0.1348, 0.8549], ["O", 0.583, 0.264, 0.7497], ["O", 0.7607, 0.428, 0.3498], ["O", 0.868, 0.0855, 0.7508], ["Hf", 0.5535, 0.6822, 0.6862], ["Hf", 0.4412, 0.1338, 0.7995], ["O", 0.3184, 0.854, 0.3483], ["O", 0.3514, 0.4869, 0.7001], ["O", 0.9184, 0.3349, 0.3699], ["Hf", 0.9849, 0.5305, 0.3647], ["O", 0.5251, 0.4405, 0.5525], ["Ta", 0.7524, 0.2707, 0.547], ["O", 0.2459, 0.6162, 0.5559], ["O", 0.2908, 0.0049, 0.759], ["O", 0.3454, 0.628, 0.4561], ["Ta", 0.7803, 0.0497, 0.6821], ["O", 0.0457, 0.4458, 0.4868], ["O", 0.9602, 0.1619, 0.6464], ["Ta", 0.5301, 0.9615, 0.2928], ["Hf", 0.9916, 0.358, 0.6578], ["O", 0.3684, 0.8659, 0.2505], ["O", 0.9331, 0.8697, 0.2568], ["O", 0.1228, 0.9596, 0.6449], ["O", 0.3892, 0.6545, 0.8664], ["Hf", 0.3357, 0.4018, 0.3881], ["Ta", 0.2768, 0.7036, 0.6166], ["O", 0.58, 0.3226, 0.8424], ["Hf", 0.5002, 0.0179, 0.46], ["O", 0.9965, 0.6964, 0.3254], ["Hf", 0.3993, 0.0699, 0.5817], ["O", 0.5132, 0.1175, 0.324], ["O", 0.993, 0.9707, 0.5712], ["O", 0.1847, 0.5246, 0.6518], ["O", 0.3935, 0.8874, 0.5881], ["O", 0.1448, 0.6405, 0.8958], ["O", 0.4411, 0.164, 0.5125], ["Ta", 0.2608, 0.3289, 0.7395], ["O", 0.6303, 0.0388, 0.7279], ["O", 0.1692, 0.6323, 0.7904], ["O", 0.7152, 0.8284, 0.4561], ["O", 0.0858, 0.3525, 0.7367], ["O", 0.8326, 0.1454, 0.8387], ["O", 0.657, 0.1921, 0.435], ["O", 0.9105, 0.9846, 0.367], ["O", 0.5708, 0.5394, 0.8398], ["O", 0.7105, 0.421, 0.6673], ["O", 0.4037, 0.3149, 0.77], ["O", 0.5083, 0.4184, 0.3643], ["Ta", 0.894, 0.5942, 0.7007], ["Hf", 0.5297, 0.6373, 0.4727], ["O", 0.7217, 0.8655, 0.6865], ["O", 0.5279, 0.8045, 0.325], ["O", 0.4162, 0.069, 0.662], ["Hf", 0.1938, 0.7828, 0.2867], ["O", 0.1607, 0.2699, 0.5514], ["Ta", 0.8621, 0.6233, 0.4894], ["Ta", 0.5018, 0.6498, 0.8124], ["Hf", 0.6844, 0.5076, 0.5989], ["O", 0.2535, 0.2015, 0.3621], ["Hf", 0.3649, 0.7081, 0.383], ["O", 0.5806, 0.5861, 0.7498], ["Hf", 0.3597, 0.2864, 0.5212], ["O", 0.0322, 0.672, 0.5234], ["O", 0.8969, 0.5916, 0.4222], ["O", 0.4506, 0.7147, 0.7495], ["O", 0.207, 0.9437, 0.5483], ["Hf", 0.0787, 0.1055, 0.4092], ["Ta", 0.6033, 0.4468, 0.7826], ["O", 0.8836, 0.6525, 0.6323], ["O", 0.5301, 0.8882, 0.4204], ["O", 0.133, 0.1983, 0.8006], ["O", 0.6991, 0.0459, 0.3489], ["Hf", 0.1233, 0.1282, 0.615], ["O", 0.6088, 0.242, 0.5973], ["Ta", 0.9905, 0.2303, 0.7973], ["O", 0.5259, 0.0361, 0.826], ["O", 0.9736, 0.8326, 0.481], ["O", 0.6576, 0.0511, 0.6322], ["Hf", 0.6203, 0.2081, 0.6781], ["O", 0.6826, 0.5783, 0.457], ["O", 0.368, 0.0552, 0.4222], ["Hf", 0.2474, 0.592, 0.7284], ["O", 0.6484, 0.0281, 0.2438], ["Hf", 0.0277, 0.8115, 0.5835], ["O", 0.139, 0.2997, 0.4252], ["O", 0.1982, 0.2079, 0.6874], ["O", 0.525, 0.7597, 0.5291], ["O", 0.9524, 0.0754, 0.4705], ["O", 0.3134, 0.189, 0.5922], ["O", 0.7681, 0.7308, 0.3507], ["O", 0.0585, 0.3788, 0.8456], ["O", 0.1454, 0.7541, 0.6227], ["O", 0.6398, 0.8287, 0.8206], ["Hf", 0.9689, 0.8558, 0.3316], ["Hf", 0.3205, 0.062, 0.3509], ["Hf", 0.6929, 0.5447, 0.3802], ["O", 0.2963, 0.5255, 0.3498], ["O", 0.8155, 0.2499, 0.6925], ["O", 0.6127, 0.5931, 0.6407], ["Hf", 0.2226, 0.9036, 0.6953], ["O", 0.8483, 0.2014, 0.516], ["O", 0.2883, 0.7659, 0.6957], ["Hf", 0.8533, 0.9099, 0.512], ["O", 0.3041, 0.8514, 0.4774], ["O", 0.1761, 0.9505, 0.2993], ["O", 0.5885, 0.0507, 0.5332], ["O", 0.1251, 0.5778, 0.3018], ["O", 0.8873, 0.3545, 0.5963], ["Hf", 0.7211, 0.2288, 0.3653], ["H", 0.1291, 0.8368, 0.1916], ["H", 0.0109, 0.8098, 0.2293], ["H", 0.8477, 0.8529, 0.2435], ["H", 0.1833, 0.5384, 0.3087], ["H", 0.227, 0.1529, 0.8371], ["H", 0.1996, 0.7122, 0.9193], ["H", 0.5603, 0.3514, 0.8743], ["H", 0.2446, 0.0644, 0.8797]]}, "definitions": "The barrier for holes is the channel's valence edge less the insulator's, and that for electrons is the insulator's conduction edge less the channel's. By our own rule, the glass's valence edge passes over one filled level for every 20 anions, which in oxides usually puts it 0.2 to 0.7 eV under the highest, and with nitrogen can put it further. Its conduction edge passes over up to as many empty levels that are spread over fewer than ten atoms.", "run_times": ["r²SCAN and HSE06 on the channel in our DFT code, 2 runs (3 to 12 atoms): 10 to 58 s each on 16 vCPUs (AMD EPYC).", "melt, quench and vibrations of the glass with PET-MAD, 6 runs (104 atoms): 1,465 to 3,469 s each on 4 vCPUs (AMD EPYC, Intel Xeon).", "r²SCAN relaxation of the glass in our DFT code, 6 runs (104 atoms): 164 to 480 s each on 16 vCPUs (AMD EPYC).", "levels of the glass in our DFT code, once with HSE06 and twice with dielectric-dependent PBE0, 6 runs (104 atoms): 425 to 805 s each on 16 vCPUs (AMD EPYC, Intel Xeon).", "melt and quench of the film with PET-MAD, 16 runs (138 atoms): 1,386 to 2,705 s each on 4 vCPUs (AMD EPYC, Intel Xeon).", "relaxation of the sheet on the film with PET-MAD and D3, 16 runs (174 atoms): 531 to 1,903 s each on 4 vCPUs (AMD EPYC).", "r²SCAN+rVV10 relaxation of the stack in our DFT code, 16 runs (174 atoms): 108 to 209 s each on 16 vCPUs (AMD EPYC, Intel Xeon)."]}